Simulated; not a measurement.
{"material": "amorphous Be₀.₇Y₀.₃O₁.₁₅ on monolayer MoS₂", "family": "amorphous insulators on monolayer channels", "design": {"channel": "MoS2", "host": "Be", "guest": "Y", "share": 0.3, "nitrogen": 0}, "what": "one periodic stack of amorphous Be₀.₇Y₀.₃O₁.₁₅ and monolayer MoS₂, with two interfaces", "formula": "Be46Mo12Y20H8O80S24", "method": "A stack is periodic, with one perfect trigonal prismatic sheet of 12 formula units between the two faces of a film of the insulator. The film was melted and quenched alone by the learned potential PET-MAD, with every mass set to 25 u, and four hydrogens on each face, which extra anions balance (two H₂O in an oxide). Restraints kept it within 21 Å, the anions apart, and each hydrogen on an anion near its face. That potential, with D3's dispersion, laid the sheet on the film and set the stack's height. Then r²SCAN+rVV10 relaxed its atoms for up to about eight steps at Γ, and r²SCAN at one other k-point lined up the sheet and the film's middle by the potentials at their atoms. The insulator's edges are medians over 6 cells of the glass alone, which PET-MAD quenched and r²SCAN relaxed. They are from PBE0 with 1/ε∞ of exact exchange, in one snapshot of PET-MAD's zero-point and 300 K vibrations. The sheet is cut from the 2H crystal, as r²SCAN+rVV10 relaxes that. Its edges are the free sheet's in HSE06, each moved as spin–orbit coupling moves r²SCAN's. The code is our DFT code, but for the crystal, the spin–orbit shifts and the glass's ε∞, which are VASP's.", "check_against_measurements": {"summary": "This method failed its check, against 20 barriers for holes by photoemission on MoS₂ and WS₂ of one or more layers. A change of insulator was 1.31 eV off (root mean square), where 0.5 was allowed and predicting no change gives 1.28. The values were 1.0 eV off, and the worst, one each of TiO₂ and ZnO, 2.5 eV. Three changes of channel on silica were 0.95 eV off, against 0.57. Six conduction edges by internal photoemission were from 0.4 eV too low to 1.4 eV too high. These figures are from before hydrogen was tethered to the anions in the melt. The channel's gap, which the barrier for electrons subtracts, is unchecked, as are the density, the permittivity and the bonds.", "properties": {}}, "caveats": ["The barriers rest on the dipoles of the film's faces, which the potential and the assumed amount of hydrogen set, and the standard errors leave that out. The potential feels no long-range field, and nothing keeps a film unpolarised. So a stack's barriers are for the film's middle, between faces whose own can differ by 2 eV. An insulator that is grown on a sheet may meet it quite differently, and its screening of the sheet's gap isn't included.", "A stack has a gap if r²SCAN gives it over 0.3 eV at its one k-point. The others are averaged in, and the mean is unsound if they are the majority.", "By our own rule, a cell is partly crystallised if its cations' strongest Bragg peak is over half a perfect crystal's. Glassy ones have 0.15 to 0.4 of it, and some lie between.", "The hybrid's gaps of these glasses can miss those of real films by about 2 eV either way. Silica's is 9.9 eV against a measured 8.9 (Afanas'ev and Stesmans, 2000).", "The quick quench leaves defects in some films, such as molecules of water, or silicon with under four anions."], "this_stack": {"electron_barrier_ev": 3.422, "hole_barrier_ev": 1.435, "r2scan_gap_at_one_k_point_ev": 1.993}, "mean_of_all_stacks": {"electron_barrier_ev": 3.649, "hole_barrier_ev": 1.206, "percent_with_a_gap": 100.0}, "partly_crystallised": false, "strongest_bragg_peak_of_the_cations": 0.159, "closest_pair_across_without_hydrogen": {"atoms": "S–Be", "angstrom": 2.76}, "hydrogens_on_no_anion": 0, "oxygens_with_two_or_more_hydrogens": 0, "quench_ps": 15.0, "structure_from_learned_potential": {"lattice_angstrom": [[11.0, 0.0, 0.0], [-5.5, 9.526, 0.0], [0.0, 0.0, 23.767]], "sites_fractional": [["Mo", 0.1587, 0.6567, 0.066], ["S", 0.8247, 0.3243, 0.0023], ["S", 0.8276, 0.3253, 0.1327], ["Mo", 0.3245, 0.9881, 0.0673], ["S", 0.9918, 0.6552, 0.0003], ["S", 0.9931, 0.6575, 0.1317], ["Mo", 0.1582, 0.1567, 0.0659], ["S", 0.825, 0.8226, 0.0001], ["S", 0.8235, 0.82, 0.1291], ["Mo", 0.3254, 0.4905, 0.0659], ["S", 0.992, 0.1576, 0.0003], ["S", 0.9926, 0.1585, 0.131], ["Mo", 0.4917, 0.8228, 0.0665], ["S", 0.1589, 0.4904, 0.0005], ["S", 0.1592, 0.4907, 0.1314], ["Mo", 0.492, 0.3233, 0.0667], ["S", 0.1603, 0.9908, 0.0014], ["S", 0.1565, 0.9892, 0.1314], ["Mo", 0.6566, 0.6546, 0.0655], ["S", 0.3259, 0.3235, 0.0006], ["S", 0.3235, 0.3229, 0.131], ["Mo", 0.8254, 0.9901, 0.0658], ["S", 0.4912, 0.6569, 0.0004], ["S", 0.4918, 0.6558, 0.1317], ["Mo", 0.6604, 0.1564, 0.0679], ["S", 0.3256, 0.8239, 0.001], ["S", 0.3246, 0.8218, 0.1321], ["Mo", 0.826, 0.4909, 0.0669], ["S", 0.4934, 0.1543, 0.0035], ["S", 0.4915, 0.1564, 0.1327], ["Mo", 0.9923, 0.8217, 0.0655], ["S", 0.6589, 0.4888, 0.0008], ["S", 0.6587, 0.491, 0.1319], ["Mo", 0.9927, 0.3247, 0.0661], ["S", 0.6586, 0.9905, 0.0013], ["S", 0.6597, 0.9887, 0.1325], ["O", 0.1987, 0.0785, 0.2708], ["Y", 0.0192, 0.9703, 0.4318], ["Be", 0.6588, 0.7853, 0.6274], ["Y", 0.9028, 0.5721, 0.7996], ["Be", 0.8612, 0.4544, 0.3117], ["Y", 0.4051, 0.3613, 0.4303], ["O", 0.1835, 0.3741, 0.4319], ["O", 0.4532, 0.2246, 0.883], ["O", 0.7036, 0.4139, 0.8458], ["O", 0.0278, 0.018, 0.8021], ["O", 0.8738, 0.6545, 0.5646], ["O", 0.3777, 0.5091, 0.6574], ["O", 0.1082, 0.4559, 0.6688], ["O", 0.3131, 0.9046, 0.2789], ["Be", 0.9283, 0.1536, 0.3354], ["Be", 0.81, 0.6532, 0.6811], ["Be", 0.9804, 0.9893, 0.6463], ["Be", 0.1066, 0.4599, 0.3144], ["O", 0.0816, 0.8003, 0.7728], ["O", 0.8637, 0.8581, 0.5044], ["Be", 0.7083, 0.9583, 0.6746], ["Y", 0.9373, 0.3076, 0.4277], ["O", 0.0354, 0.3097, 0.3395], ["O", 0.3154, 0.6968, 0.6012], ["O", 0.8153, 0.9379, 0.639], ["O", 0.0263, 0.7562, 0.4725], ["O", 0.9972, 0.0575, 0.3489], ["O", 0.4047, 0.3962, 0.256], ["O", 0.4604, 0.6509, 0.7677], ["Be", 0.655, 0.3455, 0.4478], ["Be", 0.424, 0.8805, 0.316], ["O", 0.9634, 0.7015, 0.6675], ["O", 0.8355, 0.7737, 0.3893], ["O", 0.8817, 0.7475, 0.8381], ["O", 0.2629, 0.5156, 0.3365], ["Be", 0.701, 0.059, 0.8649], ["O", 0.0172, 0.2271, 0.8501], ["O", 0.3636, 0.0864, 0.7692], ["Be", 0.3444, 0.2545, 0.2912], ["Be", 0.9396, 0.3067, 0.8655], ["O", 0.2384, 0.7051, 0.5039], ["Y", 0.3938, 0.027, 0.406], ["O", 0.7396, 0.2991, 0.3202], ["Be", 0.7277, 0.4061, 0.714], ["Y", 0.4629, 0.8839, 0.54], ["O", 0.9878, 0.8031, 0.2693], ["Y", 0.1163, 0.7536, 0.3252], ["O", 0.9038, 0.2502, 0.6218], ["O", 0.6014, 0.7917, 0.5653], ["O", 0.8068, 0.1028, 0.2847], ["Be", 0.1875, 0.7463, 0.7708], ["Y", 0.5714, 0.8702, 0.7811], ["O", 0.6064, 0.5437, 0.5402], ["Be", 0.1802, 0.6615, 0.5662], ["O", 0.7163, 0.385, 0.5773], ["O", 0.0363, 0.9507, 0.6972], ["Be", 0.9335, 0.0672, 0.8287], ["Be", 0.0328, 0.8786, 0.8204], ["Be", 0.3812, 0.2292, 0.7557], ["Y", 0.8589, 0.0358, 0.5527], ["Y", 0.4135, 0.5525, 0.5636], ["O", 0.8665, 0.4095, 0.7249], ["O", 0.0316, 0.5427, 0.4185], ["O", 0.0089, 0.1655, 0.7083], ["Be", 0.1889, 0.3517, 0.3639], ["Be", 0.5824, 0.2603, 0.333], ["Be", 0.2785, 0.898, 0.6222], ["Y", 0.1834, 0.2917, 0.6439], ["Be", 0.6665, 0.1289, 0.4884], ["O", 0.212, 0.1681, 0.472], ["O", 0.5111, 0.2952, 0.4953], ["O", 0.7285, 0.0928, 0.6984], ["Be", 0.328, 0.048, 0.2752], ["O", 0.7454, 0.2763, 0.4662], ["Be", 0.5464, 0.3465, 0.8404], ["Be", 0.7528, 0.5941, 0.3794], ["Y", 0.5176, 0.5166, 0.7263], ["O", 0.5418, 0.2686, 0.395], ["O", 0.1792, 0.9778, 0.374], ["Be", 0.7198, 0.6175, 0.5831], ["Be", 0.7871, 0.3539, 0.8716], ["O", 0.1278, 0.5959, 0.7556], ["O", 0.239, 0.8799, 0.6837], ["Y", 0.2674, 0.616, 0.4253], ["Be", 0.6276, 0.977, 0.396], ["O", 0.0228, 0.5261, 0.2957], ["Y", 0.4872, 0.5917, 0.3068], ["O", 0.8248, 0.5714, 0.3243], ["Be", 0.047, 0.9578, 0.2524], ["O", 0.9504, 0.4496, 0.8602], ["O", 0.0117, 0.5323, 0.5812], ["O", 0.6149, 0.8272, 0.3888], ["O", 0.6963, 0.6602, 0.6425], ["O", 0.7399, 0.552, 0.7313], ["Be", 0.025, 0.4776, 0.7174], ["Y", 0.3704, 0.0079, 0.8517], ["Be", 0.0757, 0.834, 0.7045], ["Y", 0.3204, 0.6568, 0.6921], ["Be", 0.0304, 0.051, 0.7393], ["Y", 0.7787, 0.8866, 0.3218], ["O", 0.7815, 0.212, 0.8822], ["O", 0.5782, 0.5455, 0.3814], ["Be", 0.9401, 0.5995, 0.4422], ["O", 0.4435, 0.3056, 0.5978], ["Be", 0.8348, 0.6829, 0.2815], ["Y", 0.6557, 0.7085, 0.4533], ["O", 0.5621, 0.9946, 0.455], ["Be", 0.7139, 0.1439, 0.327], ["O", 0.5555, 0.024, 0.3439], ["O", 0.574, 0.8203, 0.6797], ["O", 0.6795, 0.0808, 0.5488], ["O", 0.0734, 0.078, 0.5965], ["Be", 0.0047, 0.4113, 0.6189], ["Be", 0.8604, 0.5005, 0.5642], ["O", 0.1455, 0.8992, 0.8725], ["O", 0.4908, 0.7946, 0.2817], ["Be", 0.0077, 0.7036, 0.6067], ["O", 0.2704, 0.2657, 0.3489], ["Be", 0.4572, 0.2793, 0.659], ["O", 0.153, 0.8082, 0.579], ["O", 0.7953, 0.1088, 0.381], ["O", 0.4643, 0.3599, 0.7921], ["O", 0.429, 0.586, 0.4703], ["O", 0.215, 0.354, 0.5501], ["Y", 0.6622, 0.1908, 0.6239], ["Be", 0.1783, 0.8114, 0.5024], ["Be", 0.9188, 0.7568, 0.5137], ["Be", 0.1456, 0.27, 0.4902], ["O", 0.5917, 0.2963, 0.6863], ["O", 0.542, 0.9715, 0.8569], ["O", 0.7031, 0.6972, 0.2732], ["O", 0.7747, 0.526, 0.4385], ["O", 0.4484, 0.1928, 0.2947], ["Y", 0.3011, 0.1265, 0.5448], ["Be", 0.8892, 0.1845, 0.684], ["Be", 0.1577, 0.092, 0.3367], ["O", 0.9298, 0.9888, 0.2358], ["O", 0.4228, 0.0179, 0.6012], ["Be", 0.3279, 0.9579, 0.7348], ["O", 0.3022, 0.9635, 0.4911], ["O", 0.7737, 0.9897, 0.8313], ["O", 0.3393, 0.2645, 0.6986], ["O", 0.3504, 0.8494, 0.7712], ["O", 0.3179, 0.8027, 0.3731], ["Be", 0.5741, 0.3824, 0.5512], ["O", 0.9755, 0.168, 0.4841], ["H", 0.4824, 0.8089, 0.2423], ["H", 0.8657, 0.917, 0.2105], ["H", 0.4597, 0.3972, 0.2245], ["H", 0.8347, 0.1186, 0.246], ["H", 0.4929, 0.2396, 0.9203], ["H", 0.0977, 0.862, 0.9075], ["H", 0.8137, 0.7595, 0.8586], ["H", 0.1152, 0.2737, 0.8413]]}, "structure_after_r2scan": {"lattice_angstrom": [[11.0, 0.0, 0.0], [-5.5, 9.526, 0.0], [0.0, 0.0, 23.767]], "sites_fractional": [["Mo", 0.0963, 0.6248, 0.0691], ["S", 0.7614, 0.293, 0.0042], ["S", 0.7642, 0.2925, 0.1356], ["Mo", 0.2631, 0.9567, 0.0698], ["S", 0.929, 0.6242, 0.0034], ["S", 0.9302, 0.625, 0.1354], ["Mo", 0.096, 0.1257, 0.0694], ["S", 0.7626, 0.7912, 0.0032], ["S", 0.761, 0.7903, 0.1337], ["Mo", 0.2627, 0.4578, 0.0692], ["S", 0.9297, 0.1254, 0.0029], ["S", 0.9294, 0.1278, 0.1341], ["Mo", 0.43, 0.7917, 0.0694], ["S", 0.097, 0.4589, 0.003], ["S", 0.0959, 0.4579, 0.1348], ["Mo", 0.4284, 0.2906, 0.0699], ["S", 0.0959, 0.9578, 0.0045], ["S", 0.0967, 0.9578, 0.1345], ["Mo", 0.5951, 0.6242, 0.0689], ["S", 0.263, 0.2911, 0.0035], ["S", 0.2617, 0.2911, 0.1355], ["Mo", 0.7634, 0.9591, 0.0689], ["S", 0.4291, 0.6249, 0.0034], ["S", 0.4292, 0.6243, 0.1351], ["Mo", 0.5969, 0.1251, 0.0702], ["S", 0.2635, 0.7914, 0.0034], ["S", 0.2627, 0.79, 0.1354], ["Mo", 0.763, 0.4587, 0.0699], ["S", 0.4294, 0.1231, 0.005], ["S", 0.4291, 0.124, 0.1359], ["Mo", 0.9289, 0.7904, 0.0693], ["S", 0.5953, 0.457, 0.0038], ["S", 0.5958, 0.4584, 0.1351], ["Mo", 0.9294, 0.2927, 0.0684], ["S", 0.5967, 0.9593, 0.0038], ["S", 0.5973, 0.9582, 0.1355], ["O", 0.2074, 0.0777, 0.2675], ["Y", 0.0431, 0.9827, 0.4319], ["Be", 0.6849, 0.779, 0.6326], ["Y", 0.9127, 0.5794, 0.7988], ["Be", 0.8769, 0.4611, 0.3115], ["Y", 0.4241, 0.3465, 0.4292], ["O", 0.2275, 0.3942, 0.4344], ["O", 0.4688, 0.2313, 0.8801], ["O", 0.7172, 0.4284, 0.8476], ["O", 0.0255, 0.0211, 0.8012], ["O", 0.8926, 0.6665, 0.5607], ["O", 0.387, 0.5257, 0.6565], ["O", 0.114, 0.4599, 0.6678], ["O", 0.3299, 0.9178, 0.2761], ["Be", 0.9522, 0.1644, 0.3357], ["Be", 0.8173, 0.6543, 0.6779], ["Be", 0.0063, 0.9982, 0.6457], ["Be", 0.1242, 0.4711, 0.3179], ["O", 0.0918, 0.8144, 0.773], ["O", 0.8737, 0.8688, 0.5024], ["Be", 0.7383, 0.9515, 0.6813], ["Y", 0.9587, 0.314, 0.4293], ["O", 0.0589, 0.3205, 0.3434], ["O", 0.305, 0.7301, 0.6076], ["O", 0.841, 0.9331, 0.6396], ["O", 0.0389, 0.7679, 0.4686], ["O", 0.0219, 0.0688, 0.3484], ["O", 0.4364, 0.426, 0.2589], ["O", 0.4358, 0.6354, 0.7714], ["Be", 0.6766, 0.3467, 0.4458], ["Be", 0.442, 0.8932, 0.3107], ["O", 0.9739, 0.7323, 0.6645], ["O", 0.8509, 0.7802, 0.3889], ["O", 0.8934, 0.7523, 0.8402], ["O", 0.2811, 0.5284, 0.3385], ["Be", 0.7006, 0.0626, 0.8652], ["O", 0.0192, 0.2258, 0.8541], ["O", 0.3871, 0.0989, 0.7623], ["Be", 0.3824, 0.2865, 0.2924], ["Be", 0.942, 0.3071, 0.8663], ["O", 0.2348, 0.7071, 0.5063], ["Y", 0.4148, 0.03, 0.4057], ["O", 0.7594, 0.3036, 0.3163], ["Be", 0.7356, 0.4101, 0.7114], ["Y", 0.478, 0.8747, 0.5358], ["O", 0.9968, 0.8031, 0.2701], ["Y", 0.1385, 0.7671, 0.324], ["O", 0.9169, 0.2496, 0.618], ["O", 0.6001, 0.7943, 0.5833], ["O", 0.8372, 0.115, 0.2829], ["Be", 0.194, 0.7582, 0.766], ["Y", 0.5677, 0.852, 0.788], ["O", 0.616, 0.5452, 0.5296], ["Be", 0.1813, 0.647, 0.5647], ["O", 0.73, 0.4164, 0.5781], ["O", 0.0801, 0.987, 0.6974], ["Be", 0.9327, 0.0682, 0.83], ["Be", 0.0397, 0.8885, 0.8208], ["Be", 0.4085, 0.2447, 0.7498], ["Y", 0.8814, 0.0506, 0.5548], ["Y", 0.4435, 0.5618, 0.5661], ["O", 0.8704, 0.4065, 0.7229], ["O", 0.05, 0.5484, 0.4189], ["O", 0.0185, 0.1791, 0.709], ["Be", 0.2174, 0.3681, 0.3655], ["Be", 0.6016, 0.262, 0.3284], ["Be", 0.2933, 0.8766, 0.6198], ["Y", 0.1985, 0.3027, 0.6432], ["Be", 0.6823, 0.1265, 0.4848], ["O", 0.2332, 0.1752, 0.4775], ["O", 0.5368, 0.2884, 0.4916], ["O", 0.7355, 0.0861, 0.69], ["Be", 0.3427, 0.0612, 0.2718], ["O", 0.765, 0.2764, 0.4644], ["Be", 0.5607, 0.3565, 0.8386], ["Be", 0.7683, 0.5988, 0.3815], ["Y", 0.53, 0.5369, 0.7251], ["O", 0.5625, 0.271, 0.3906], ["O", 0.2029, 0.9909, 0.3727], ["Be", 0.7266, 0.581, 0.5786], ["Be", 0.7971, 0.3624, 0.8709], ["O", 0.1257, 0.6038, 0.7533], ["O", 0.2488, 0.8767, 0.6832], ["Y", 0.2839, 0.6302, 0.4279], ["Be", 0.6442, 0.9794, 0.3899], ["O", 0.04, 0.5362, 0.2974], ["Y", 0.507, 0.621, 0.313], ["O", 0.8276, 0.5686, 0.3244], ["Be", 0.06, 0.9562, 0.2493], ["O", 0.9592, 0.4521, 0.8591], ["O", 0.024, 0.5224, 0.5747], ["O", 0.6253, 0.8259, 0.3771], ["O", 0.6989, 0.639, 0.6362], ["O", 0.754, 0.5588, 0.7298], ["Be", 0.0276, 0.4783, 0.7159], ["Y", 0.377, 0.015, 0.8454], ["Be", 0.0943, 0.8544, 0.7042], ["Y", 0.3147, 0.6571, 0.6946], ["Be", 0.046, 0.0685, 0.7396], ["Y", 0.8102, 0.8988, 0.3197], ["O", 0.7826, 0.2166, 0.8825], ["O", 0.5831, 0.5513, 0.3891], ["Be", 0.9587, 0.6072, 0.4411], ["O", 0.4514, 0.3109, 0.5917], ["Be", 0.8434, 0.6823, 0.2823], ["Y", 0.6674, 0.7235, 0.4515], ["O", 0.5822, 0.9936, 0.45], ["Be", 0.7374, 0.1511, 0.3238], ["O", 0.576, 0.0327, 0.3389], ["O", 0.6282, 0.8047, 0.6998], ["O", 0.6937, 0.0799, 0.5451], ["O", 0.0932, 0.091, 0.5955], ["Be", 0.0166, 0.4093, 0.6154], ["Be", 0.8832, 0.5151, 0.5635], ["O", 0.158, 0.9257, 0.8723], ["O", 0.4928, 0.8009, 0.2744], ["Be", 0.0179, 0.7556, 0.6033], ["O", 0.2924, 0.2755, 0.3469], ["Be", 0.4747, 0.2955, 0.6537], ["O", 0.1601, 0.851, 0.5753], ["O", 0.8147, 0.1115, 0.3792], ["O", 0.4851, 0.3715, 0.7887], ["O", 0.4618, 0.6796, 0.4854], ["O", 0.2296, 0.3777, 0.5517], ["Y", 0.6673, 0.186, 0.6205], ["Be", 0.187, 0.8204, 0.5037], ["Be", 0.9269, 0.7641, 0.5091], ["Be", 0.172, 0.2838, 0.4933], ["O", 0.6037, 0.3011, 0.6811], ["O", 0.541, 0.9718, 0.8599], ["O", 0.717, 0.7044, 0.2734], ["O", 0.7942, 0.5278, 0.4371], ["O", 0.4683, 0.2078, 0.289], ["Y", 0.3033, 0.1038, 0.5507], ["Be", 0.8973, 0.1884, 0.6811], ["Be", 0.1792, 0.1017, 0.3332], ["O", 0.9388, 0.9802, 0.2302], ["O", 0.4398, 0.0177, 0.601], ["Be", 0.3486, 0.9668, 0.7297], ["O", 0.3197, 0.9654, 0.4881], ["O", 0.7736, 0.9911, 0.8341], ["O", 0.3624, 0.2864, 0.6949], ["O", 0.3605, 0.8539, 0.7694], ["O", 0.3352, 0.8112, 0.371], ["Be", 0.5801, 0.3795, 0.5451], ["O", 0.0012, 0.1801, 0.4846], ["H", 0.464, 0.7995, 0.2361], ["H", 0.8673, 0.8931, 0.2137], ["H", 0.5075, 0.4385, 0.2321], ["H", 0.8656, 0.1319, 0.2442], ["H", 0.516, 0.2441, 0.9156], ["H", 0.1223, 0.9249, 0.9093], ["H", 0.833, 0.7553, 0.8685], ["H", 0.117, 0.2733, 0.8444]]}, "definitions": "The barrier for holes is the channel's valence edge less the insulator's, and that for electrons is the insulator's conduction edge less the channel's. By our own rule, the glass's valence edge passes over one filled level for every 20 anions, which in oxides usually puts it 0.2 to 0.7 eV under the highest, and with nitrogen can put it further. Its conduction edge passes over up to as many empty levels that are spread over fewer than ten atoms.", "run_times": ["r²SCAN and HSE06 on the channel in our DFT code, 2 runs (3 to 12 atoms): 8 to 30 s each on 16 vCPUs (AMD EPYC, Intel Xeon).", "melt, quench and vibrations of the glass with PET-MAD, 6 runs (129 atoms): 2,192 to 3,341 s each on 4 vCPUs (AMD EPYC).", "r²SCAN relaxation of the glass in our DFT code, 6 runs (129 atoms): 73 to 225 s each on 16 vCPUs (AMD EPYC, Intel Xeon).", "levels of the glass in our DFT code, once with HSE06 and twice with dielectric-dependent PBE0, 6 runs (129 atoms): 179 to 435 s each on 16 vCPUs (AMD EPYC, Intel Xeon).", "melt and quench of the film with PET-MAD, 16 runs (154 atoms): 1,978 to 3,199 s each on 4 vCPUs (AMD EPYC).", "relaxation of the sheet on the film with PET-MAD and D3, 16 runs (190 atoms): 588 to 1,323 s each on 4 vCPUs (AMD EPYC).", "r²SCAN+rVV10 relaxation of the stack in our DFT code, 16 runs (190 atoms): 67 to 285 s each on 16 vCPUs (AMD EPYC)."]}